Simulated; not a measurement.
{"formula": "Na3PuBr7", "space_group": "Cm", "property": "effective masses", "method": {"name": "r²SCAN+rVV10 without spin–orbit coupling or phonons, as the bare bands' conductivity masses, averaged over each edge's carriers at 300 K", "program": "The DFT code and BoltzTraP2 26.3.1", "known_error": "We have no test on magnets or on bands as narrow as its electrons', whose masses depend strongly on the functional, and whose real carriers often hop as small polarons."}, "notes": ["A carrier's mass is the harmonic mean over directions.", "The distance to the next band is the least at one k-point, among the states within 0.1 eV of the edge.", "A density-of-states mass is that of one band with both spins which would hold as many carriers.", "The moments are held in their order, which a real crystal may have lost at 300 K. Another order, even of nearly the same energy, can halve or double a heavy mass.", "Values are capped at 50 mₑ. A heavier mass is only rough, and the interpolation's noise can make it far too light.", "In reality an actinide's 5f bands are much changed by spin–orbit coupling and by correlation, which are left out, so the figures for any edge that is made of them are only a rough guide.", "Coordinates of k are in the reciprocal axes of the conventional cell.", "The remaining notes are on the crystal's structure and ground state.", "A partly filled 5f shell has several states in r²SCAN, and a calculation can end in one that is up to 0.1 eV per atom above the lowest, with another gap and another ranking of the magnetic orders.", "r²SCAN puts the filled 5f levels of plutonium too high and the empty ones too low, so the real gap may be much wider than r²SCAN's, as it was by 1.5 to 2 eV in our tests of three dioxides.", "r²SCAN+rVV10 can choose the wrong magnetic order, or give one to a crystal that really has none."], "caution": "Some of these results are doubtful; see the notes after them.", "structure": {"cell": {"a": 10.082, "b": 10.232, "c": 7.052, "beta": 105.86}, "sites": [["Na", "2a", 0, 0, 0], ["Na", "4b", 0.0353, 0.2696, 0.5899], ["Pu", "2a", 0.5484, 0, 0.1081], ["Br", "2a", 0.056, 0, 0.6323], ["Br", "2a", 0.3871, 0, 0.3674], ["Br", "2a", 0.6944, 0, 0.8251], ["Br", "4b", 0.2141, 0.3121, 0.3309], ["Br", "4b", 0.3907, 0.1989, 0.894]], "relaxed_in": "r²SCAN+rVV10", "starting_structure": "a calculated one from the Alexandria database"}, "values": {"electron_mass_mₑ": 11, "electron_masses_by_direction_mₑ": {"at 14° from the normal to the ab plane": 6.0, "along b": 15, "at 14° from a": 29}, "electron_density_of_states_mass_mₑ": 5.0, "effective_density_of_conduction_states_at_300_K_per_cm3": 2.8e+20, "conduction_bottom_at": "zone-boundary point k = (0, 0, 0.5)", "distance_to_the_next_conduction_band_of_its_spin_eV": 0.16, "distance_to_the_conduction_bottom_of_the_other_spin_eV": 1.23, "hole_mass_mₑ": 2.8, "hole_masses_by_direction_mₑ": {"along [101]": 0.96, "along b": 30, "at 21° from [10−1]": "over 50"}, "hole_density_of_states_mass_mₑ": 4.6, "effective_density_of_valence_states_at_300_K_per_cm3": 2.5e+20, "valence_top_at": "Γ", "distance_to_the_next_valence_band_of_its_spin_eV": 0.32, "distance_to_the_valence_top_of_the_other_spin_eV": 0.08}, "ground_state": {"method": "r²SCAN+rVV10", "program": "dft", "energy_above_hull_meV_per_atom": 71, "magnetic_order": "ferromagnetic", "kind_of_order_is_decided_in_this_method": false}, "notes_on_the_results": {"notes": ["Holes, whose edge lies at Γ: 0.96 mₑ along [101], 30.3 along b and 73 at 21° from [10−1], with a harmonic mean of 2.76. Their density-of-states mass, that of one band with both spins which would hold as many carriers as all their valleys do, is 4.62 mₑ. At the edge's own wavevector, the next band of its spin lies 0.41 eV lower. Among the states within 0.1 eV of the edge, that vertical distance falls to about 0.32 eV. The other spin's edge lies about 0.08 eV lower.", "The gap of these bands, 0.59 eV, is well under HSE06's, 1.49, so their edges may be other states than the real ones, or have other shapes.", "The remaining notes are on the crystal's structure and ground state.", "The crystal's relaxation moved far from the starting structure.", "The ground state's moments on plutonium are the spins alone, without the orbital moments that spin–orbit coupling brings. The real moments on plutonium, and their order, may be quite different, or they may vanish.", "The magnetic order is undecided, since the lowest states are too close to rank with confidence. The spins lie 7.1 Å or more apart and hardly couple, so they would be paramagnetic at all but the lowest temperatures.", "The gap depends on the order: in r²SCAN+rVV10 and on the same k-points, another state, with opposed spins and no net moment, has a gap that is 0.06 eV wider."]}, "run_times": {"this_property": ["r²SCAN+rVV10 single point with band energies, 5 runs (11 atoms, 128 k-points, spin-polarised): from 1.9 min (bands at 44 k-points) to 3.3 min (bands at 259 k-points) on 16 vCPUs, summing to 12 min.", "BoltzTraP2, band interpolation and Boltzmann transport (11 atoms, 8 bands, 553 irreducible k-points): 5 s on 4 vCPUs (AMD EPYC).", "Together these used 3.3 vCPU-hours."]}}